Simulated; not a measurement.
{"formula": "Cu2GaAlSe4", "space_group": "I-42m", "property": "point defect", "of": {"defect": "Cu on Ga's site"}, "method": {"name": "HSE06 supercell at one k-point, with the atoms held where r²SCAN left them after a search in PBEsol, and corrected for its size", "program": "VASP 6.6.1, with our DFT code for the band gap and the permittivities, our DFT code for the step to the valence-band top, and pydefect 0.10.1 for the correction", "known_error": "This sort of defect wasn't checked systematically, but donors' levels deeper than 0.1 eV were 0.3 eV from measured ones on average, and anion vacancies' 0.5 eV. Any check of this hybrid's levels against measurement, here or in the notes, used r²SCAN's step from the supercell's highest filled level to the valence-band top. None was repeated with the hybrid's own step, which is used here. That step is calculated in our DFT code, and is taken to be the same in VASP."}, "notes": ["Charges from +2 to −4 were calculated, in a supercell of 48 atoms whose images lie 10.4 Å apart. There, at one mean-value k-point, away from Γ, VASP relaxed 21 defect structures with PBEsol, and then, with r²SCAN, the best at each charge that the defect held. A relaxation stops, often at its first step in the second functional, once it is predicted to gain under 4 meV more in the first or 8 meV in the second, and that gain is counted. One that runs out of steps may have up to 50 meV left. The size correction (after Kumagai and Oba) uses a static permittivity of 9.9 to 10.7 by axis.", "Where Cu has a partly filled d or f shell, its levels are less sure, since its structures and spins come from semilocal functionals, and a hybrid too can misplace such a shell.", "Each charge's spin was chosen at a k-point that splits degenerate levels, and in PBEsol unless another came close there, so a higher one may be the true one. Only the nearest neighbours are listed, so longer bonds may be left out.", "The remaining notes are on the crystal's structure and ground state.", "r²SCAN puts Cu's and Ag's filled d levels too high, so such a compound's gap is typically 0.6 to 1.1 eV too narrow, and can close."], "caution": "Some of these results are doubtful; see the notes after them.", "values": {"host_band_gap_eV": 1.37, "stable_charges": [0, -1, -2], "transition_levels": [{"charges": "0/-1", "above_valence_band_eV": null, "below_conduction_band_eV": null}, {"charges": "-1/-2", "above_valence_band_eV": 0.71, "below_conduction_band_eV": 0.65}]}, "structure": {"cell": {"a": 5.542, "c": 11.294}, "sites": [["Cu", "4d", 0, 0.5, 0.25], ["Ga", "2a", 0, 0, 0], ["Al", "2b", 0, 0, 0.5], ["Se", "8i", 0.2481, 0.2481, 0.3728]], "relaxed_in": "r²SCAN", "starting_structure": "a calculated one from the Alexandria database"}, "ground_state": {"method": "r²SCAN", "program": "our DFT code", "energy_above_hull_meV_per_atom": 13, "magnetic_order": "none"}, "notes_on_the_results": {"notes": ["VASP then ran HSE06 on five of the defect's structures and on the perfect cell, with the atoms held. Those are the states that were stable in r²SCAN or might become so, with any other spin that lay lowest in PBEsol but that neither of the two could hold, and the hybrid hasn't tested any other charge. The valence-band top is the perfect cell's highest level, moved by HSE06's own step from its k-point to the true top, and the gap of 1.4 eV is HSE06's by our DFT code. The step from the perfect cell's highest filled level to the valence-band top is 0.32 eV, by two HSE06 runs in our DFT code on r²SCAN's structures: the perfect supercell at its one k-point, and the crystal's own cell on a k-mesh. Having only one k-point shifts that level, usually downwards through the exact exchange, and counting the step from it cancels that error.", "A carrier that is widely spread in r²SCAN isn't shown to be localised in the hybrid. In so small a cell its exchange with itself and the size correction then make its level too deep, so that isn't settled. In our tests such acceptors came out 0.15 to 0.35 eV deeper than measured.", "As the Fermi level rises through the gap, the defect's charge goes from 0 to −1, then −2. (0/−1) isn't settled, and came out 0.14 eV above the valence-band top and 1.23 eV below the conduction-band bottom. (−1/−2) lies 0.71 eV above the valence-band top and 0.65 eV below the conduction-band bottom. No positive state was found to be stable in the gap (though the crossing (+1/0) lies only 0.19 eV inside the valence band).", "Counting from the valence-band top, the study from r²SCAN's energies, in the same gap, has (0/−1) at 0.00 eV; (−1/−2) at 1.13 eV. Not all of that study's levels are settled.", "At a charge of −2, it has 4 Se at 2.42 Å, where Ga had 4 Se at 2.44 Å. At a charge of −1, with one unpaired electron, it has 4 Se at 2.42 Å, where Ga had 4 Se at 2.44 Å. At a charge of 0, with two unpaired electrons and 50% of the atoms' spin on three Cu and four Se, it has 4 Se at 2.41 Å, where Ga had 4 Se at 2.44 Å.", "The remaining notes are on the crystal's structure and ground state.", "Another structure of this formula, one from the Materials Project in space group I-4, lies 12 meV per atom below the crystal."]}, "run_times": {"this_property": ["Our DFT code, r²SCAN single point (8 atoms, 75 k-points): 7 s on 4 vCPUs (AMD EPYC).", "Our DFT code, HSE06 single point with band energies (8 atoms, 5×5×5 k-mesh, bands at 1 k-point): 75 s on 16 vCPUs (AMD EPYC).", "Our DFT code, r²SCAN single point with band energies (8 atoms, 147 k-points, bands at 4 k-points): 8 s on 4 vCPUs (AMD EPYC).", "Our DFT code, r²SCAN DFPT Γ-point phonons, permittivity and Born charges with their ground state (8 atoms, 245 k-points, further k-points of its own for the field's response): 2.5 min on 16 vCPUs (Intel Xeon).", "pydefect, finite-size charge corrections, 29 runs: 2 to 4 s each on 4 vCPUs, summing to 60 s.", "Our DFT code, HSE06 single point of the perfect supercell for the step to the valence-band top (48 atoms, 1 k-point): 23 s on 16 vCPUs (Intel Xeon).", "Our DFT code, HSE06 single point with band edges for the step to the valence-band top (8 atoms, 125 k-points): 22 s on 16 vCPUs (Intel Xeon).", "Its runs, timed or not, include those on the perfect crystal, and the semilocal search for the defect's structures."]}}